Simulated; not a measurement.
{"formula": "ScSnTe3", "space_group": "P2_1/m", "property": "orbital make-up of the electronic states", "method": {"name": "r²SCAN+rVV10, with Löwdin's projections of the states", "program": "our DFT code", "known_error": "In our tests on 61 crystals, our DFT code and VASP agreed within 0.05 eV on a centre and 1 point on a share nine times in ten, but another choice of orbitals often changes a share by 10 to 60% of itself, and typically moves a centre by 0.1 eV, or by 0.3 for an early metal's d and 0.7 for a metal's p."}, "notes": ["Our DFT code projects the states on free atoms' orbitals, made orthogonal by Löwdin's method, and our own script averages over energy, so counts and shares are approximate.", "A shell's centre is the mean energy of the middle 80% of its filled states, over all its element's atoms, and its marks are the means around their 10% and 90% points. Its count includes its share of the bonds, so a formally empty shell has one too.", "Energies are from the Fermi level, and states are counted down to −17 eV. A shell may have gaps between its marks, so its centre is a mean and needn't be a level. Weight in a distant band can pull a mark far out, and the centre too.", "Densities of states are of both spins, and are converged to about 5%, except beside narrow peaks and in dips. Those at the Fermi level are averaged over about 0.1 eV, so beside a steep edge they take in its tail.", "The rest of the states lies in shells that aren't named, such as most elements' outer s, or in no orbital, as between the atoms. Most metals' empty p shells aren't projected on, so their neighbours' counts and shares take in part of that weight.", "The d shell of Sc is wide enough to take in part of the neighbours' states, so its weight in the filled states and at the Fermi level can be too high.", "These states are calculated without spin–orbit coupling, which would split Sn 5p and Te 5p."], "structure": {"cell": {"a": 7.439, "b": 4.144, "c": 10.272, "beta": 90.45}, "sites": [["Sc", "2e", 0.0728, 0.25, 0.3272], ["Sn", "2e", 0.4257, 0.25, 0.705], ["Te", "2e", 0.0805, 0.25, 0.8332], ["Te", "2e", 0.3828, 0.25, 0.1545], ["Te", "2e", 0.7593, 0.25, 0.5022]], "relaxed_in": "r²SCAN+rVV10", "starting_structure": "a calculated one from the Alexandria database"}, "values": {"filled_shells": {"Sc 3d": {"electrons_per_atom": 1.7, "centre_eV": -2.0, "lower_mark_eV": null, "upper_mark_eV": -0.6}, "Sn 5s": {"electrons_per_atom": 1.7, "centre_eV": -6.55, "lower_mark_eV": -10.9, "upper_mark_eV": -1.0}, "Sn 5p": {"electrons_per_atom": 2.1, "centre_eV": null, "lower_mark_eV": null, "upper_mark_eV": -1.2}, "Te 5s": {"electrons_per_atom": 1.8, "centre_eV": -10.83, "lower_mark_eV": -11.6, "upper_mark_eV": -7.8}, "Te 5p": {"electrons_per_atom": 4.4, "centre_eV": -2.22, "lower_mark_eV": -4.5, "upper_mark_eV": -0.7}}, "states_at_the_fermi_level_per_eV_per_atom": 0.36, "mean_states_per_eV_per_atom_in_ranges_from_the_fermi_level": {"−1.5 to 0 eV": 0.72, "−0.3 to 0 eV": 0.49, "0 to 0.3 eV": 0.33, "0 to 1.5 eV": 0.15}, "shares_at_the_fermi_level_percent": {"Te 5p": 54, "Sn 5s": 18, "Sc 3d": 14, "Sn 5p": 10, "Te 5s": 1, "the rest": 3}, "states_at_the_fermi_level_per_eV_per_atom_of_its_element": {"Sc 3d": 0.25, "Sn 5s": 0.31, "Sn 5p": 0.18, "Te 5s": 0.006, "Te 5p": 0.32}}, "ground_state": {"method": "r²SCAN+rVV10", "program": "our DFT code", "energy_above_hull_meV_per_atom": 49, "magnetic_order": "none"}, "notes_on_the_results": {"notes": ["Part of Sn 5p lies far down, among the s bands, which pull its lower mark down to −11.0 eV, and can pull its centre too, which comes out at −4.05 eV, so neither is given as a value.", "Part of Sc 3d lies far down, among the s bands, which pull its lower mark down to −6.9 eV, so that isn't given as a value.", "Within 1.5 eV of the Fermi level the density of states, per eV and atom and averaged over about 0.1 eV, is highest (1.32) at the lower end of that range. Within 1.5 eV of the Fermi level it is lowest (0.023) at +1.20 eV."]}, "run_times": {"this_property": ["Our DFT code, r²SCAN+rVV10 single point with density of states (10 atoms, 180 k-points, 1,008-point k-mesh for the density of states): 51 s on 16 vCPUs (AMD EPYC)."]}}